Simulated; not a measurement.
{"formula": "C8H3ClO3", "space_group": "P-1", "property": "band gap", "method": {"name": "HSE06, without phonons or spin–orbit coupling, but for the values that name the coupling", "program": "dft", "known_error": ""}, "notes": ["Coordinates of k are in the reciprocal axes of the conventional cell."], "structure": {"cell": {"a": 6.845, "b": 7.646, "c": 13.924, "alpha": 76.68, "beta": 87.8, "gamma": 84.62}, "sites": [["C", "2i", 0.0058, 0.3754, 0.1582], ["C", "2i", 0.0327, 0.4651, 0.2388], ["C", "2i", 0.0499, 0.1984, 0.0072], ["C", "2i", 0.1088, 0.0339, 0.6754], ["C", "2i", 0.1288, 0.7091, 0.9751], ["C", "2i", 0.1553, 0.6159, 0.9], ["C", "2i", 0.1819, 0.2777, 0.1441], ["C", "2i", 0.2087, 0.1882, 0.0682], ["C", "2i", 0.2683, 0.1203, 0.6149], ["C", "2i", 0.3001, 0.159, 0.5137], ["C", "2i", 0.3185, 0.2978, 0.2185], ["C", "2i", 0.3221, 0.1049, 0.7794], ["C", "2i", 0.4001, 0.161, 0.6783], ["C", "2i", 0.3961, 0.725, 0.4568], ["C", "2i", 0.4288, 0.7612, 0.3549], ["C", "2i", 0.4711, 0.2382, 0.4782], ["H", "2i", 0.0646, 0.1352, 0.9451], ["H", "2i", 0.1975, 0.1276, 0.464], ["H", "2i", 0.2931, 0.5416, 0.8883], ["H", "2i", 0.3465, 0.1145, 0.0557], ["H", "2i", 0.3249, 0.7307, 0.3057], ["H", "2i", 0.5046, 0.2704, 0.3998], ["O", "2i", 0.0329, 0.0297, 0.3455], ["O", "2i", 0.0721, 0.4283, 0.7283], ["O", "2i", 0.1466, 0.0299, 0.7739], ["O", "2i", 0.2219, 0.4102, 0.2745], ["O", "2i", 0.3832, 0.1149, 0.8572], ["O", "2i", 0.4854, 0.2388, 0.2349], ["Cl", "2i", 0.1836, 0.6325, 0.5054], ["Cl", "2i", 0.3223, 0.7127, 0.0506]], "relaxed_in": "r²SCAN+rVV10", "starting_structure": "a measured one from the Crystallography Open Database"}, "values": {"band_gap_eV": 3.63, "gap_type": "direct", "valence_top_at": "zone-boundary point k = (0, 0.5, 0)", "conduction_bottom_at": "zone-boundary point k = (0, 0.5, 0)", "least_direct_gap_eV": 3.63, "band_gap_with_spin_orbit_eV": 3.63}, "ground_state": {"method": "r²SCAN+rVV10", "program": "dft", "energy_above_hull_meV_per_atom": 249, "band_gap_eV": 2.85, "magnetic_order": "none"}, "notes_on_the_results": {"notes": ["The valence bands are as high at the zone-boundary point k = (0, 0.5, 0.5), to within 0.01 eV.", "Spin–orbit coupling doesn't change the gap in r²SCAN on this structure, and so is taken not to change HSE06's.", "The remaining notes are on the crystal's structure and ground state.", "Its volume ends 7% smaller than in the measured structure from which it began. The calculation leaves out thermal and zero-point expansion."]}, "run_times": {"this_property": ["HSE06 single point with band energies (60 atoms, 18 k-points, bands at 6 k-points): 50 s on 32 vCPUs (Intel Xeon).", "r²SCAN single point, 2 runs (60 atoms): 13 s (18 k-points) and 55 s (60 k-points) on 16 vCPUs (Intel Xeon).", "r²SCAN single point with band energies, 2 runs (60 atoms, 18 k-points): 46 s (bands at 46 k-points) and 70 s (bands at 96 k-points) on 16 vCPUs (Intel Xeon).", "r²SCAN+SOC single point with band energies (60 atoms, 18 k-points, with a search for the band edges over many further k-points): 71 s on 16 vCPUs (Intel Xeon).", "Together these used 95 vCPU-minutes.", "Of these, the runs added for a study of the band edges with spin–orbit coupling (methods run: r²SCAN, r²SCAN+SOC) used 68 vCPU-minutes.", "A calculation may also rest on runs that weren't added for it."]}}